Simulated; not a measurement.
{"formula": "YZrGa", "space_group": "I4/mmm", "property": "a calculation that gave no result", "of": {"calculation": "magnetocrystalline anisotropy", "settings": {"functional": "r2SCAN", "self-consistent": false}}, "method": {"name": "magnetocrystalline anisotropy, for the crystal as relaxed in r²SCAN", "program": "dft"}, "caution": "The crystal's structure or ground state is in some doubt; see the notes after the results.", "structure": {"cell": {"a": 4.231, "c": 15.926}, "sites": [["Y", "4e", 0, 0, 0.1773], ["Zr", "4c", 0, 0.5, 0], ["Ga", "4e", 0, 0, 0.3721]], "relaxed_in": "r²SCAN", "starting_structure": "a calculated one from the Alexandria database"}, "ground_state": {"method": "r²SCAN", "program": "dft", "energy_above_hull_meV_per_atom": 17, "magnetic_order": "ferrimagnetic", "kind_of_order_is_decided_in_this_method": false}, "notes_on_the_results": {"notes": ["The anisotropy is not settled, since the spins' response to spin–orbit coupling could not be solved.", "The remaining notes are on the crystal's structure and ground state.", "The magnetic order is undecided, since the lowest states are too close to rank with confidence. DFT often gives a metal weak moments that the real one lacks, so this one's may not be real."]}, "run_times": {"this_calculation": ["r²SCAN single point with force-theorem magnetic anisotropy, stopped by an error (6 atoms, 486 k-points, spin-polarised): 24 s on 16 vCPUs (AMD EPYC)."]}}